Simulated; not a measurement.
{"formula": "MnPt6Al", "space_group": "P4/mmm", "property": "orbital make-up of the electronic states", "method": {"name": "r²SCAN, with Löwdin's projections of the states", "program": "our DFT code", "known_error": "In our tests on 61 crystals, our DFT code and VASP agreed within 0.05 eV on a centre and 1 point on a share nine times in ten, but another choice of orbitals often changes a share by 10 to 60% of itself, and typically moves a centre by 0.1 eV, or by 0.3 for an early metal's d and 0.7 for a metal's p."}, "notes": ["Our DFT code projects the states on free atoms' orbitals, made orthogonal by Löwdin's method, and our own script averages over energy, so counts and shares are approximate.", "A shell's centre is the mean energy of the middle 80% of its filled states, over all its element's atoms, and its marks are the means around their 10% and 90% points. Its count includes its share of the bonds, so a formally empty shell has one too.", "Energies are from the Fermi level, and states are counted down to −12 eV, or −17 for Al 3p. A shell may have gaps between its marks, so its centre is a mean and needn't be a level. Weight in a distant band can pull a mark far out, and the centre too.", "Densities of states are of both spins, and are converged to about 5%, except beside narrow peaks and in dips. Those at the Fermi level are averaged over about 0.1 eV, so beside a steep edge they take in its tail.", "The rest of the states lies in shells that aren't named, such as most elements' outer s, or in no orbital, as between the atoms. Most metals' empty p shells aren't projected on, so their neighbours' counts and shares take in part of that weight.", "These states are calculated without spin–orbit coupling, which would split Pt 5d.", "The remaining notes are on the crystal's structure and ground state.", "r²SCAN can give a metal moments that are too large, or that the real one lacks, and can choose the wrong order."], "structure": {"cell": {"a": 3.907, "c": 7.778}, "sites": [["Mn", "1a", 0, 0, 0], ["Pt", "1c", 0.5, 0.5, 0], ["Pt", "1d", 0.5, 0.5, 0.5], ["Pt", "4i", 0, 0.5, 0.253], ["Al", "1b", 0, 0, 0.5]], "relaxed_in": "r²SCAN", "starting_structure": "a calculated one from the Alexandria database"}, "values": {"filled_shells": {"Mn 3d": {"electrons_per_atom": 5.5, "centre_eV": -2.92, "lower_mark_eV": -5.2, "upper_mark_eV": -1.0}, "Pt 5d": {"electrons_per_atom": 9.0, "centre_eV": -3.57, "lower_mark_eV": -6.1, "upper_mark_eV": -1.1}, "Al 3p": {"electrons_per_atom": 2.1, "centre_eV": -5.08, "lower_mark_eV": -8.0, "upper_mark_eV": -1.6}}, "states_at_the_fermi_level_per_eV_per_atom": 0.78, "mean_states_per_eV_per_atom_in_ranges_from_the_fermi_level": {"−1.5 to 0 eV": 0.9, "−0.3 to 0 eV": 0.72, "0 to 0.3 eV": 0.71, "0 to 1.5 eV": 0.3}, "shares_at_the_fermi_level_percent": {"Pt 5d": 80, "Mn 3d": 4, "Al 3p": 2, "the rest": 14}, "states_at_the_fermi_level_per_eV_per_atom_of_its_element": {"Mn 3d": 0.26, "Pt 5d": 0.84, "Al 3p": 0.12}}, "ground_state": {"method": "r²SCAN", "program": "our DFT code", "energy_above_hull_meV_per_atom": 14, "magnetic_order": "ferromagnetic"}, "notes_on_the_results": {"notes": ["Within 1.5 eV of the Fermi level the density of states, per eV and atom and averaged over about 0.1 eV, is highest (1.21) at −1.25 eV. Within 1.5 eV of the Fermi level it is lowest (0.11) at +1.00 eV."]}, "run_times": {"this_property": ["Our DFT code, r²SCAN single point with density of states (8 atoms, 405 k-points, 2,601-point k-mesh for the density of states, spin-polarised): 27 s on 16 vCPUs (AMD EPYC)."]}}